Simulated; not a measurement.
{"formula": "NaTlS2", "space_group": "R-3m", "property": "relaxed structure and formation energy", "method": {"name": "r²SCAN", "program": "our DFT code", "known_error": "On compounds other than oxides and halides in our tests, it missed measured formation enthalpies by 0.06 eV per atom and volumes by 1.6% on average. Its competing phases and elements may have used any of our builds. Put on one zero, their energies agreed within 0.13 meV per atom in nine of ten, but about one magnetic run in fifty ended in another state."}, "notes": ["A learned potential took the relaxation's first steps, and DFT finished it. No distortion of lower symmetry was looked for, except any that an order of spins or orbitals brings, so the crystal may be unstable against one.", "The values with spin–orbit coupling rest on a further run, with no atom moved. All the others leave it out. In our tests on six compounds, our DFT code and VASP differed by 0.01 eV per atom on average in the coupling's effect on the formation energy.", "The hull is built from a list of measured and predicted phases of these elements, in the same method. Most of those were relaxed by a learned potential and then loosely by DFT, which in a few left the potential's cell as it was.", "Without spin–orbit coupling, which lowers free atoms of Tl, Pb, Bi and Po, the cohesive energy is too high.", "The formation energy is relative to bcc Na, hcp Tl and orthorhombic S₈."], "caution": "Some of these results are doubtful; see the notes after them.", "structure": {"cell": {"a": 3.922, "c": 20.023}, "sites": [["Na", "3a", 0, 0, 0], ["Tl", "3b", 0, 0, 0.5], ["S", "6c", 0, 0, 0.2426]], "relaxed_in": "r²SCAN", "before_relaxation": {"source": "a calculated one from the Open Quantum Materials Database", "space_group": "R-3m", "cell": {"a": 3.956, "c": 19.969}, "sites": [["Na", "3a", 0, 0, 0], ["Tl", "3b", 0, 0, 0.5], ["S", "6c", 0, 0, 0.2437]]}}, "values": {"formation_energy_eV_per_atom": -0.686, "energy_above_hull_meV_per_atom": 6, "cohesive_energy_eV_per_atom": 2.95, "band_gap_eV": 1.05, "gap_is_direct": false, "least_direct_gap_eV": 1.22, "density_g_per_cm3": 5.44, "volume_Å3_per_atom": 22.23, "magnetic_order": "none", "formation_energy_with_spin_orbit_eV_per_atom": -0.67, "band_gap_with_spin_orbit_eV": 1.05, "least_direct_gap_with_spin_orbit_eV": 1.23, "dimensions_of_bonding": 3, "is_polar": false, "nearest_neighbours_Å": {"Tl–S": 2.73, "Na–S": 2.9}, "neighbours": {"Na": "6 S at 2.90 Å [NaS₆ octahedron, angles 85 to 95°]", "Tl": "6 S at 2.73 Å [TlS₆ octahedron]", "S": "3 Tl at 2.73 Å and 3 Na at 2.90 Å"}, "shortest_distances_of_other_pairs_Å": {"Na–Na": 3.92, "Tl–Tl": 3.92}, "lowest_mixture_of_other_formulas": [{"formula": "NaS2", "space_group": "I-42d", "share_of_atoms": 0.429, "formation_energy_eV_per_atom": -0.709, "structure_is_from": "the Materials Project"}, {"formula": "Tl2S", "space_group": "P3", "share_of_atoms": 0.321, "formation_energy_eV_per_atom": -0.436, "structure_is_from": "the Materials Project"}, {"formula": "Na3TlS3", "space_group": "C2/c", "share_of_atoms": 0.25, "formation_energy_eV_per_atom": -0.972, "structure_is_by_analogy": true}], "energy_above_that_mixture_meV_per_atom": 1}, "notes_on_the_results": {"notes": ["Through its 6 S, Na shares edges with 6 Na and 6 Tl, and corners with 6 Tl. Through its 6 S, Tl shares edges with 6 Na and 6 Tl, and corners with 6 Na.", "The crystal lies 6 meV per atom above another structure of this formula, one from Alexandria in space group Pna2_1. That structure has a formation energy of −0.693 eV per atom and 28.3 Å³ per atom, and is listed with 16 atoms in its primitive cell. On its own mesh of k-points, that structure's gap is 1.5 eV in r²SCAN.", "The relaxed crystal is itself among the listed phases, one built by analogy with a form of NaInS₂.", "No moments survive from a start with parallel spins.", "The band gap is indirect, from the zone-boundary point k = (0, 0, 1.5) to the zone-boundary point k = (0, 0.5, 1). The least direct gap lies at the zone-boundary point k = (0, 0.5, 1). Here k is in the reciprocal axes of the conventional cell.", "Without spin–orbit coupling, a narrow gap in r²SCAN of a compound of Sb, Te, Hg or Tl can be too wide as well as too narrow."]}, "run_times": {"relaxation_and_ground_state": ["The learned potential PET-MAD, first guess at the structure, which DFT may not use (4 atoms): 11 s on 4 vCPUs (Intel Xeon).", "Our DFT code, r²SCAN single point, 3 runs (4 atoms): from 5 s (108 k-points, spin-polarised) to 6 s (500 k-points) on 4 vCPUs, summing to 16 s.", "Our DFT code, r²SCAN relaxation (4 atoms, 108 k-points, 5 steps): 5 s on 4 vCPUs (Intel Xeon).", "Our DFT code, r²SCAN single point with band energies, 2 runs (4 atoms, 108 k-points): 6 s (bands at 47 k-points) and 7 s (bands at 81 k-points) on 4 vCPUs.", "Our DFT code, r²SCAN+SOC single point with band energies (4 atoms, 64 k-points, bands at 9 k-points): 7 s on 4 vCPUs (AMD EPYC).", "Together these used 3.5 vCPU-minutes."]}}